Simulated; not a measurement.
{"formula": "Y6CSe5", "space_group": "C2/m", "property": "relaxed structure and formation energy", "method": {"name": "r²SCAN", "program": "dft", "known_error": "On compounds other than oxides and halides in our tests, it missed measured formation enthalpies by 0.06 eV per atom and volumes by 1.6% on average. Its competing phases and elements may have used any of our builds. Put on one zero, their energies agreed within 0.13 meV per atom in nine of ten, but about one magnetic run in fifty ended in another state."}, "notes": ["A learned potential took the relaxation's first steps, and DFT finished it. No distortion of lower symmetry was looked for, except any that an order of spins or orbitals brings, so the crystal may be unstable against one.", "The hull is built from a list of measured and predicted phases of these elements, in the same method. Most of those were relaxed by a learned potential and then loosely by DFT, which in a few left the potential's cell as it was.", "In our tests the cohesive energies of 22 transition metals missed by 0.4 eV per atom on average, and a compound carries its elements' errors in proportion.", "The states at the Fermi level are averaged over about 0.1 eV.", "A label such as Y1 counts that element's sites, in the structure's order.", "The formation energy is relative to hcp Y (ferromagnetic in r²SCAN, unlike the real metal; the moments lower that metal by about 40 meV per Y atom), graphite and trigonal Se.", "Our list of phases has no other structure of this formula, so none was compared."], "structure": {"cell": {"a": 6.963, "b": 12.036, "c": 6.937, "beta": 109.43}, "sites": [["Y", "4i", 0.2202, 0, 0.773], ["Y", "8j", 0.2221, 0.1483, 0.2228], ["C", "2a", 0, 0, 0], ["Se", "2d", 0, 0.5, 0.5], ["Se", "4g", 0, 0.3343, 0], ["Se", "4h", 0, 0.1743, 0.5]], "relaxed_in": "r²SCAN", "before_relaxation": {"source": "a guess, made by putting other elements into another crystal's structure, and relaxing or resizing it with learned potentials", "space_group": "C2/m", "cell": {"a": 6.966, "b": 12.01, "c": 6.942, "beta": 109.26}, "sites": [["Y", "4i", 0.2193, 0, 0.7713], ["Y", "8j", 0.221, 0.1478, 0.221], ["C", "2a", 0, 0, 0], ["Se", "2d", 0, 0.5, 0.5], ["Se", "4g", 0, 0.3346, 0], ["Se", "4h", 0, 0.1767, 0.5]]}}, "values": {"formation_energy_eV_per_atom": -1.849, "energy_above_hull_meV_per_atom": 0, "cohesive_energy_eV_per_atom": 5.6, "band_gap_eV": 0.0, "states_at_fermi_level_per_eV_per_atom": 0.4, "unenhanced_sommerfeld_coefficient_mJ_per_K2_per_mol_of_atoms": 0.95, "density_g_per_cm3": 5.7, "volume_Å3_per_atom": 22.85, "magnetic_order": "none", "dimensions_of_bonding": 3, "is_polar": false, "nearest_neighbours_Å": {"Y–C": 2.53, "Y–Se": 2.86}, "neighbours": {"Y1": "1 C at 2.54 Å, 5 Se (2 at 2.87, 2 at 2.90 and 1 at 3.14 Å) and 4 Y (2 at 3.57 and 2 at 3.59 Å) [YCSe₅ octahedron, angles 83 to 96°]", "Y2": "1 C at 2.53 Å, 5 Se (4 at 2.86 and 1 at 3.09 Å) and 4 Y (3 at 3.57 and 1 at 3.59 Å) [YCSe₅ octahedron, angles 82 to 98°]", "C": "6 Y (4 at 2.53 and 2 at 2.54 Å)", "Se1": "6 Y (4 at 2.86 and 2 at 3.14 Å)", "Se2": "6 Y (4 at 2.86 and 2 at 2.87 Å)", "Se3": "6 Y (2 at 2.86, 2 at 2.90 and 2 at 3.09 Å)"}, "lowest_mixture_of_other_formulas": [{"formula": "Y3CSe2", "space_group": "Fddd", "share_of_atoms": 0.5, "formation_energy_eV_per_atom": -1.649, "structure_is_by_analogy": true}, {"formula": "YSe", "space_group": "P6_3/mmc", "share_of_atoms": 0.5, "formation_energy_eV_per_atom": -2.01, "structure_is_from": "OQMD"}], "energy_above_that_mixture_meV_per_atom": -19}, "notes_on_the_results": {"notes": ["Through its 1 C and 5 Se, each Y shares edges with 12 Y, and corners with 6 Y (Y–C/Se–Y 167 to 180°).", "The YSe in the mixture lies 3 meV per atom below a measured form, which is in space group Fm-3m (COD 1538958).", "The relaxed crystal is itself among the listed phases, one built by analogy with a form of Tb₆CSe₅.", "No lower state came from starting with parallel or opposed spins."]}, "run_times": {"relaxation_and_ground_state": ["The learned potential PET-MAD, first guess at the structure, which DFT may not use (12 atoms): 19 s on 4 vCPUs (AMD EPYC).", "r²SCAN single point, 3 runs (12 atoms): from 14 s (5×5×5 k-mesh, light settings) to 22 s (36 k-points, spin-polarised) on 4 vCPUs (AMD EPYC), summing to 50 s.", "r²SCAN single point, 9 runs: from 9 s (12 atoms, 5×5×5 k-mesh, spin-polarised, light settings) to 20 s (24 atoms, 60 k-points, spin-polarised, light settings) on 16 vCPUs (AMD EPYC), summing to 2.0 min.", "r²SCAN relaxation (12 atoms, 135 k-points, 4 steps): 13 s on 16 vCPUs (AMD EPYC).", "r²SCAN single point with band energies (12 atoms, 192 k-points, bands at 244 k-points): 22 s on 16 vCPUs (AMD EPYC).", "Together these used 46 vCPU-minutes."]}}